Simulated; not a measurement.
{"material": "V₃Ir on Ga₂AsP(110)", "family": "metallic compounds on III–V and II–VI semiconductors", "design": {"semiconductor": "Ga2AsP", "face": "(110)", "contact": "V3Ir"}, "name": "V₃Ir on Ga₂AsP(110)", "semiconductor": "Ga2AsP", "semiconductor_face": "(110)", "contact": "V3Ir", "contact_structure": "relaxed from COD 1523683", "contact_space_group": "Pm-3n", "spin": "none, so any magnetic order is left out", "terminating_element": null, "segregated_element": null, "method": "Periodic cells of alternating semiconductor and contact, each with two interfaces and its own orientation of the contact, which takes the strain. The learned potential PET-MAD chose each cell's endings and arrangement. Our DFT code then relaxed all but the semiconductor's middle in r²SCAN (with that build's own PAW datasets, at 570 eV). That build's own runs of the bulk crystals set its energies and levels against tables of the crystals' lattices, energies of formation and HSE06 band edges. Those tables and the comparison with measurements were made beforehand, with older builds of our DFT code. A barrier joins r²SCAN's Fermi level to the bulk's HSE06 band edges through the electrostatic potential in that middle, with spin–orbit coupling in the valence edge. It and the interface energy are means of the cell's two interfaces. The interface energy is against the bulk semiconductor and the strained contact, whose strain energy is the learned potential's, at the chemical potentials given, which are in the middle of any range that is left free, and against the pure element for any added atoms. That with no reservoir has each cell at the potentials that favour it least, of those that the two crystals allow with the difference between the two mixed elements held as given. A relaxation has settled once its forces are under 0.12 eV/Å and the next step promises under 0.03 eV, or once they are under 0.35 eV/Å and two steps have gained under 0.03 eV.", "check_against_measurements": {"summary": "This method failed its comparison with measurements on such contacts. Against 47 published barriers of cleanly laid contacts on III–V crystals, nearly all pure metals and two on an antimony-covered face, it was 0.30 eV off (root mean square), and 0.19 eV too low on average. The difference between two contacts on one crystal was 0.22 eV off, which is worse than the 0.17 eV of predicting none, though the difference between two semiconductors under one metal did beat that. These compounds, the ordered alloys and interface energies are unchecked. So these values are this method's, and aren't known to be a real contact's.", "properties": {}}, "notes": ["with one cell, the barrier is that of the arrangement found, and another search could give a different one", "arsenic's chemical potential is against its layers as r²SCAN relaxed them, which lie much further apart than in grey arsenic", "every interface is clean and at 0 K; the search lets the outer 3 to 4 Å of each crystal mix, which for a reactive metal can take up most or all of the contact, as that may be only 11 Å thick", "the search is short and can miss the lowest arrangement, and the barriers have no image lowering or band bending", "the k-mesh is shifted to leave out the zone's centre, so states at a band's very edge aren't sampled; a negative barrier means that the Fermi level lies in the band, and its size is rough", "VASP supplied the band edges' small steps from the k-mesh to the true extrema, and the spin–orbit shift", "the two mixed elements' chemical potentials differ as the energies of formation of GaAs and GaP do, or as nearly as the contact allows", "Ga₂AsP is an ordered crystal, which stands for the alloy with equal parts"], "caution": "Some of these results are doubtful; see the notes after them.", "electron_barrier_eV": 1.01, "hole_barrier_eV": 0.8, "hse06_band_gap_eV": 1.81, "interface_energy_J_per_m2": null, "interface_energy_with_no_reservoir_J_per_m2": null, "values_are": "means over the cells", "cells_without_a_result": 0, "barrier_standard_error_eV": 0.14, "barrier_standard_error_is": "from the 0.14 eV by which such a contact's cells usually scatter", "chemical_potentials_against_the_elements_eV": {"Ga": -0.44, "As": -0.44, "P": -0.59, "V": -0.38, "Ir": -1.13}, "cells": [{"contact_face": "(110)", "contact_strains_percent": [1.3, 1.2], "area_angstrom2": 65.6, "formula": "As21Ga42Ir16P26V50", "electron_barrier_eV": 1.01, "hole_barrier_eV": 0.8, "interface_energy_J_per_m2": null, "k_mesh": [4, 4, 1], "largest_force_eV_per_angstrom": 0.073, "relaxation_settled": true, "thickest_mixed_layer_angstrom": 1.2, "contact_atoms": 66, "contact_atoms_over_3.6_angstrom_from_the_semiconductors": 40, "structure_from_the_learned_potential": {"lattice_angstrom": [[3.93, 5.561, 0.0], [-7.861, 5.561, 0.0], [-4.011, 0.798, 42.293]], "species": ["V", "V", "V", "V", "Ir", "Ir", "Ir", "Ir", "V", "V", "V", "V", "V", "V", "V", "V", "P", "Ga", "Ga", "Ga", "P", "P", "P", "V", "As", "As", "As", "Ga", "Ga", "Ga", "P", "P", "Ga", "Ga", "P", "Ga", "Ga", "Ga", "Ga", "As", "As", "As", "Ga", "P", "Ga", "P", "Ga", "P", "As", "Ga", "As", "Ga", "As", "Ga", "Ga", "P", "Ga", "P", "Ga", "P", "As", "Ga", "As", "Ga", "As", "Ga", "Ga", "P", "Ga", "P", "Ga", "P", "As", "Ga", "As", "Ga", "As", "Ga", "Ga", "P", "Ga", "P", "Ga", "P", "As", "As", "As", "Ga", "Ga", "Ga", "Ga", "P", "Ga", "P", "Ga", "P", "Ga", "Ga", "As", "Ga", "As", "As", "P", "P", "V", "P", "V", "V", "P", "V", "V", "Ir", "Ir", "Ir", "Ir", "V", "V", "V", "V", "V", "V", "V", "V", "V", "V", "V", "V", "Ir", "Ir", "Ir", "Ir", "V", "V", "V", "V", "V", "V", "V", "V", "V", "V", "V", "V", "Ir", "Ir", "Ir", "Ir", "V", "V", "V", "V", "V", "V", "V", "V"], "cartesian_positions_angstrom": [[2.535, 4.775, -17.836], [-6.278, 4.806, -17.798], [-2.335, 2.015, -17.762], [-1.392, 7.521, -17.764], [-3.845, 8.28, -17.101], [0.078, 5.458, -16.978], [-3.842, 4.083, -16.94], [0.108, 1.301, -16.954], [1.54, 3.374, -16.12], [-5.246, 6.157, -16.029], [-1.43, 3.4, -16.01], [-2.398, 6.212, -15.891], [-1.923, 8.927, -15.404], [0.127, 7.533, -15.375], [2.084, 6.039, -15.383], [-3.88, 10.327, -15.363], [-4.339, 8.005, -14.796], [-0.24, 5.036, -14.38], [0.476, 1.792, -14.367], [-3.54, 4.515, -14.306], [-6.005, 5.261, -13.945], [-1.984, 2.21, -13.855], [-1.569, 7.177, -13.798], [2.054, 3.884, -13.631], [-3.982, 9.722, -11.956], [0.096, 4.351, -11.872], [-3.862, 4.235, -11.82], [-1.925, 8.33, -11.744], [-5.981, 8.017, -11.679], [-1.866, 2.91, -11.608], [-1.955, 6.982, -9.803], [2.035, 6.976, -9.796], [-3.997, 11.042, -9.882], [0.047, 5.71, -9.857], [-5.957, 6.824, -9.732], [-3.9, 5.634, -9.844], [-5.922, 8.281, -7.826], [-1.949, 8.301, -7.835], [-1.931, 2.758, -7.836], [0.019, 4.211, -7.9], [-3.912, 4.174, -7.881], [-3.945, 9.687, -7.862], [-3.923, 5.602, -5.9], [-1.958, 6.947, -5.888], [-0.011, 0.032, -5.9], [-5.904, 6.929, -5.884], [0.011, 5.611, -5.897], [1.974, 6.957, -5.893], [-3.93, 4.171, -3.931], [-1.965, 8.293, -3.931], [-3.93, 9.732, -3.931], [-5.896, 8.293, -3.931], [0.0, 4.171, -3.931], [-1.965, 2.732, -3.931], [-3.93, 5.61, -1.965], [-1.965, 6.951, -1.965], [-0.0, 0.049, -1.965], [-5.896, 6.951, -1.965], [0.0, 5.61, -1.965], [1.965, 6.951, -1.965], [-3.93, 4.171, 0.0], [-1.965, 8.293, 0.0], [-3.93, 9.732, 0.0], [-5.896, 8.293, 0.0], [0.0, 4.171, 0.0], [-1.965, 2.732, 0.0], [-3.93, 5.61, 1.965], [-1.965, 6.951, 1.965], [-0.0, 0.049, 1.965], [-5.896, 6.951, 1.965], [0.0, 5.61, 1.965], [1.965, 6.951, 1.965], [-3.93, 4.171, 3.931], [-1.965, 8.293, 3.931], [-3.93, 9.732, 3.931], [-5.896, 8.293, 3.931], [0.0, 4.171, 3.931], [-1.965, 2.732, 3.931], [-3.929, 5.587, 5.923], [-1.974, 6.954, 5.916], [-0.002, 0.037, 5.901], [-5.894, 6.929, 5.859], [-0.012, 5.612, 5.885], [1.961, 6.94, 5.877], [-0.001, 4.163, 7.841], [-3.943, 9.745, 7.897], [-3.932, 4.15, 7.929], [-5.886, 8.292, 7.775], [-1.964, 2.725, 7.819], [-1.99, 8.293, 7.891], [-0.021, 5.658, 9.763], [-5.887, 6.92, 9.694], [-3.919, 11.145, 9.914], [1.958, 6.96, 9.786], [-3.934, 5.585, 9.924], [-1.988, 6.95, 9.885], [-5.852, 8.395, 11.496], [-2.041, 2.944, 11.588], [-0.005, 4.227, 11.756], [-1.976, 8.267, 11.87], [-3.888, 9.784, 11.971], [-4.029, 4.286, 12.107], [2.096, 6.79, 13.215], [-6.027, 6.822, 13.22], [0.118, 5.48, 13.882], [-1.835, 7.016, 14.038], [-0.264, 2.858, 14.231], [-3.719, 11.089, 14.227], [2.028, 4.138, 14.378], [-3.347, 2.802, 14.432], [-4.568, 5.414, 14.438], [-1.991, 4.841, 15.266], [-1.972, 9.073, 15.354], [-5.869, 7.576, 15.429], [2.003, 6.348, 15.549], [-3.432, 6.922, 16.129], [-0.468, 7.017, 16.182], [-4.353, 9.711, 16.229], [0.462, 4.185, 16.241], [-1.933, 2.844, 16.963], [-3.956, 4.176, 16.974], [-5.892, 5.544, 17.002], [0.057, 1.409, 17.023], [-5.371, 8.354, 17.907], [-1.472, 5.575, 17.803], [-2.456, 8.321, 17.832], [1.487, 5.581, 17.906], [-3.918, 6.255, 18.668], [0.014, 3.483, 18.708], [-3.91, 10.446, 18.708], [0.011, 7.661, 18.681], [-6.362, 6.961, 19.528], [-2.452, 4.178, 19.496], [-5.395, 4.183, 19.511], [-1.456, 1.412, 19.524], [-3.909, 8.35, 20.365], [0.005, 5.575, 20.346], [-1.957, 6.96, 20.342], [1.987, 4.181, 20.37], [-7.353, 5.572, 21.209], [-3.429, 2.795, 21.172], [-4.412, 5.57, 21.189], [-0.476, 2.792, 21.185], [-1.952, 9.051, 22.022], [1.984, 6.276, 22.01], [-5.88, 7.654, 22.026], [-1.958, 4.876, 21.996], [-4.399, 9.745, 22.897], [-0.484, 6.966, 22.858], [-3.428, 6.967, 22.88], [0.522, 4.197, 22.824], [-5.886, 5.575, 23.731], [-1.967, 2.781, 23.662], [-3.932, 4.178, 23.684], [0.018, 1.388, 23.706]]}, "structure_relaxed_in_r2scan": {"lattice_angstrom": [[3.93, 5.561, 0.0], [-7.861, 5.561, 0.0], [-4.021, 0.792, 42.272]], "species": ["V", "V", "V", "V", "Ir", "Ir", "Ir", "Ir", "V", "V", "V", "V", "V", "V", "V", "V", "P", "Ga", "Ga", "Ga", "P", "P", "P", "V", "As", "As", "As", "Ga", "Ga", "Ga", "P", "P", "Ga", "Ga", "P", "Ga", "Ga", "Ga", "Ga", "As", "As", "As", "Ga", "P", "Ga", "P", "Ga", "P", "As", "Ga", "As", "Ga", "As", "Ga", "Ga", "P", "Ga", "P", "Ga", "P", "As", "Ga", "As", "Ga", "As", "Ga", "Ga", "P", "Ga", "P", "Ga", "P", "As", "Ga", "As", "Ga", "As", "Ga", "Ga", "P", "Ga", "P", "Ga", "P", "As", "As", "As", "Ga", "Ga", "Ga", "Ga", "P", "Ga", "P", "Ga", "P", "Ga", "Ga", "As", "Ga", "As", "As", "P", "P", "V", "P", "V", "V", "P", "V", "V", "Ir", "Ir", "Ir", "Ir", "V", "V", "V", "V", "V", "V", "V", "V", "V", "V", "V", "V", "Ir", "Ir", "Ir", "Ir", "V", "V", "V", "V", "V", "V", "V", "V", "V", "V", "V", "V", "Ir", "Ir", "Ir", "Ir", "V", "V", "V", "V", "V", "V", "V", "V"], "cartesian_positions_angstrom": [[2.556, 4.782, -17.777], [-6.273, 4.819, -17.74], [-2.333, 2.025, -17.706], [-1.394, 7.546, -17.72], [-3.794, 8.283, -17.033], [0.082, 5.478, -16.952], [-3.833, 4.085, -16.918], [0.11, 1.304, -16.925], [1.551, 3.43, -16.076], [-5.248, 6.178, -16.003], [-1.401, 3.386, -15.992], [-2.366, 6.18, -15.931], [-1.885, 8.967, -15.362], [0.119, 7.552, -15.358], [2.083, 6.045, -15.374], [-3.852, 10.337, -15.291], [-4.39, 8.028, -14.774], [-0.222, 5.061, -14.343], [0.468, 1.8, -14.332], [-3.5, 4.535, -14.299], [-5.975, 5.309, -13.866], [-1.972, 2.235, -13.865], [-1.634, 7.142, -13.816], [2.107, 3.968, -13.602], [-3.993, 9.669, -11.92], [0.084, 4.368, -11.861], [-3.858, 4.22, -11.808], [-1.92, 8.308, -11.743], [-6.115, 7.912, -11.805], [-1.853, 2.898, -11.598], [-1.962, 6.982, -9.788], [2.037, 6.97, -9.784], [-3.989, 11.037, -9.865], [0.041, 5.718, -9.85], [-5.965, 6.838, -9.765], [-3.916, 5.639, -9.851], [-5.934, 8.27, -7.851], [-1.954, 8.3, -7.832], [-1.938, 2.759, -7.841], [0.016, 4.213, -7.904], [-3.919, 4.181, -7.885], [-3.954, 9.68, -7.854], [-3.928, 5.605, -5.906], [-1.96, 6.95, -5.885], [-0.014, 0.035, -5.904], [-5.908, 6.937, -5.892], [0.008, 5.611, -5.903], [1.97, 6.963, -5.893], [-3.93, 4.171, -3.931], [-1.965, 8.293, -3.931], [-3.93, 9.732, -3.931], [-5.896, 8.293, -3.931], [0.0, 4.171, -3.931], [-1.965, 2.732, -3.931], [-3.93, 5.61, -1.965], [-1.965, 6.951, -1.965], [0.0, 0.049, -1.965], [-5.896, 6.951, -1.965], [0.0, 5.61, -1.965], [1.965, 6.951, -1.965], [-3.93, 4.171, 0.0], [-1.965, 8.293, 0.0], [-3.93, 9.732, 0.0], [-5.896, 8.293, 0.0], [0.0, 4.171, 0.0], [-1.965, 2.732, 0.0], [-3.93, 5.61, 1.965], [-1.965, 6.951, 1.965], [0.0, 0.049, 1.965], [-5.896, 6.951, 1.965], [0.0, 5.61, 1.965], [1.965, 6.951, 1.965], [-3.93, 4.171, 3.931], [-1.965, 8.293, 3.931], [-3.93, 9.732, 3.931], [-5.896, 8.293, 3.931], [0.0, 4.171, 3.931], [-1.965, 2.732, 3.931], [-3.933, 5.586, 5.925], [-1.978, 6.951, 5.904], [-0.004, 0.035, 5.907], [-5.895, 6.93, 5.855], [-0.013, 5.609, 5.889], [1.96, 6.938, 5.869], [-0.003, 4.154, 7.834], [-3.947, 9.747, 7.895], [-3.942, 4.145, 7.918], [-5.886, 8.282, 7.776], [-1.973, 2.72, 7.81], [-1.999, 8.284, 7.878], [-0.036, 5.656, 9.75], [-5.889, 6.924, 9.694], [-3.925, 11.153, 9.916], [1.948, 6.949, 9.761], [-3.948, 5.564, 9.923], [-2.008, 6.935, 9.845], [-5.867, 8.408, 11.492], [-2.076, 2.918, 11.562], [-0.042, 4.215, 11.717], [-2.009, 8.245, 11.846], [-3.9, 9.807, 11.966], [-4.052, 4.251, 12.088], [2.103, 6.803, 13.269], [-5.977, 6.819, 13.213], [0.088, 5.424, 13.888], [-1.854, 7.071, 14.045], [-0.239, 2.903, 14.213], [-3.682, 11.116, 14.286], [2.032, 4.175, 14.396], [-3.289, 2.822, 14.509], [-4.567, 5.405, 14.427], [-1.946, 4.894, 15.307], [-1.957, 9.103, 15.381], [-5.878, 7.592, 15.439], [1.977, 6.353, 15.584], [-3.428, 6.94, 16.128], [-0.464, 7.045, 16.203], [-4.326, 9.694, 16.227], [0.464, 4.189, 16.277], [-1.937, 2.864, 16.986], [-3.929, 4.217, 16.998], [-5.868, 5.573, 17.033], [0.055, 1.413, 17.03], [-5.356, 8.35, 17.896], [-1.475, 5.596, 17.827], [-2.441, 8.332, 17.859], [1.491, 5.593, 17.927], [-3.911, 6.274, 18.69], [0.023, 3.494, 18.719], [-3.898, 10.442, 18.72], [0.014, 7.681, 18.693], [-6.367, 6.964, 19.547], [-2.44, 4.18, 19.523], [-5.382, 4.197, 19.534], [-1.44, 1.431, 19.548], [-3.908, 8.356, 20.381], [0.014, 5.59, 20.365], [-1.943, 6.972, 20.371], [1.987, 4.189, 20.38], [-7.341, 5.583, 21.214], [-3.418, 2.812, 21.187], [-4.412, 5.564, 21.196], [-0.475, 2.792, 21.198], [-1.945, 9.055, 22.042], [1.985, 6.281, 22.038], [-5.873, 7.659, 22.044], [-1.952, 4.889, 22.024], [-4.395, 9.758, 22.909], [-0.479, 6.97, 22.876], [-3.424, 6.975, 22.893], [0.516, 4.199, 22.837], [-5.887, 5.578, 23.727], [-1.949, 2.797, 23.696], [-3.92, 4.182, 23.709], [0.016, 1.406, 23.715]]}}], "notes_on_the_results": {"why_null": "Values of interface_energy_J_per_m2 and interface_energy_with_no_reservoir_J_per_m2 that aren't known to be sound are left out.", "notes": ["in cell 1 the two interfaces together are rich in the semiconductor's anions, as the search could choose among a face's endings and add atoms; a real contact with fewer to draw on could have another barrier", "the search could add or remove atoms at the chemical potentials given, as if from a reservoir"]}, "run_times": ["structure search with the learned potential PET-MAD, 2 runs (155 to 195 atoms): 1,124 to 1,336 s each on 16 vCPUs (AMD EPYC).", "r²SCAN relaxation of a contact's cell in our DFT code (155 atoms): 127 s on 32 vCPUs (AMD EPYC).", "r²SCAN single point of a contact's cell in our DFT code (155 atoms): 139 s on 32 vCPUs (AMD EPYC).", "r²SCAN single point of the bulk semiconductor in our DFT code (4 atoms): 52 s on 16 vCPUs (Intel Xeon).", "r²SCAN single points of the bulk references in our DFT code, 4 runs (1 to 8 atoms): 4 to 20 s each on 8 vCPUs (AMD EPYC, Intel Xeon).", "r²SCAN single points of the bulk references in our DFT code, 3 runs (1 to 4 atoms): 5 to 7 s each on 16 vCPUs (AMD EPYC)."]}